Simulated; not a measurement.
{"fragment": "Al(CH3)Cl", "formula": "AlCH3Cl", "face": "Ni(111)", "about": "Part of a network of reactions for the thermal atomic layer deposition of Ni on itself. The slab was cut from the crystal at rev-vdW-DF2's lattice (a = 3.497 Å), and is 6.1 Å thick, with its lowest 50% of atoms held. It's a magnet in rev-vdW-DF2, with up to 0.7 μB on an atom, and the learned potentials that proposed its structures take no spin. In rev-vdW-DF2's tests of this slab with Cl, CO and an adatom, a finer k-mesh than the energies' moved an energy of adsorption by up to 0.01 eV (0.8%), a wider cell (where the site was the same) by 0.007 eV (0.4%), and more held layers by 0.01 eV (0.6%), where the percentages are of those energies' mean size. r²SCAN+rVV10 makes the clean slab a stronger magnet than rev-vdW-DF2 does (0.81 μB an atom against 0.65), and can stand apart on it: counted from CH₄ and H₂, it puts a C atom 0.48 eV higher, against at most 0.13 on the pure metals without spin.", "method": "Plane-wave PAW DFT. rev-vdW-DF2 made the structures and vibrations, from starts that learned potentials proposed, and r²SCAN+rVV10, optB88-vdW and RPBE are single points on those structures. optB88-vdW is close kin to rev-vdW-DF2, so their agreement shows little, and RPBE has no dispersion, so it binds large fragments too weakly. A star marks what is adsorbed. Each fragment is alone in its cell on a clean face, where a film that grows is crowded and rough. Energies are electronic, with no zero-point energy unless they say so. The slab is Ni64, with its lowest 32 atoms held, in a cell of 0.85 nm² by 22.5 Å, with a dipole correction. Its k-mesh is 2×2 shifted for structures and 3×3 shifted for energies, which are extrapolated from a Gaussian smearing of 0.2 eV. Each energy had a search for lower electronic states. rev-vdW-DF2's also tested for a magnet, and the other methods have spin only where it found one. Free molecules and solids were relaxed in rev-vdW-DF2 too, in cells and meshes of their own, and each method has one cutoff for them and the slab. Atoms count as bonded within 1.22 times the sum of their covalent radii plus 0.1 Å, and hollows of different stacking aren't told apart. Wavenumbers are with the slab held still, so by the reduced mass the stretch of a bond to one of its atoms is too low, by up to about half where that atom is much the lighter.", "search": "The learned potential PET-MAD relaxed 112 starts, which were made by docking it at random sites. It then tried 64 changes to the lowest. Another learned potential relaxed 144 more starts. DFT relaxed 5 of the proposed structures.", "known_errors": ["Against 9 binding energies of H, O and small molecules on Ru, Rh and Ir, derived from measurements, the mean absolute error was 0.33 eV (29% of the mean size) in rev-vdW-DF2, 0.49 (43%) in r²SCAN+rVV10, 0.33 (29%) in optB88-vdW and 0.29 (25%) in RPBE. In rev-vdW-DF2, all of them were too strong. RPBE's error is mostly that of NH₃ and two alkanes, which it binds too weakly or not at all. In rev-vdW-DF2, 7 differences between them of over 0.2 eV (0.61 on average) were 25% off, and 100% had the right sign. So rev-vdW-DF2 missed our pass mark (0.2 eV and 25%, with differences under 50% off and 85% right in sign). Trends between faces are barely tested. No measured case had a halogen, a precursor or a large ligand, or was on Mo or a compound.", "In all 26 whole reactions that were checked against tabulated enthalpies (of metal halides, carbonyls and RuO₄), all four methods put the way from the gaseous precursor to the film too far uphill, by a mean 1.6 to 1.9 eV a molecule (47% to 57% of the mean size). Their spread doesn't show this error, and how it's shared among the steps is unknown.", "A random 75 early fragments were searched again, about three times as hard and from another seed. In rev-vdW-DF2 that found a state over 0.1 eV lower (3% of a mean formation energy) in 6 of them, by at most 0.8 eV. The larger ones among them had had about 50 to 65 starts on PET-MAD, where later ones have 112."], "first_starts_that_became_something_else_on_PET-MAD": {"Al(CH3)* + Cl*": 38, "Al* + CH3* + Cl*": 6, "AlCl* + CH3*": 5}, "formation_energy_eV": {"reaction": "Al(solid) + CH4(g) + HCl(g) → Al(CH3)Cl* + H2(g)", "rev-vdW-DF2": -2.12, "r²SCAN+rVV10": -2.2, "optB88-vdW": -2.32, "RPBE": -1.3, "range": "1.02 eV, 51% of their mean size (0.20 eV without RPBE)", "signs": "agree"}, "in_rev-vdW-DF2": {"bonded": "Al to 4 Ni; Cl to 1 Ni", "bonds_to_the_slab_Å": {"Al1–Ni(s)": [2.38, 2.38, 2.81, 2.91], "Cl6–Ni(s)": [2.33]}, "own_bonds_Å": {"Al1–C2": 1.96, "C2–H3": 1.1, "C2–H4": 1.1, "C2–H5": 1.1, "Al1–Cl6": 2.29}, "bader_charge_e": 0.64, "bader_charges_e": {"Al1": 2.0, "C2": -0.72, "H3": 0.02, "H4": 0.01, "H5": 0.02, "Cl6": -0.69}, "work_function_eV": {"clean": 5.33, "with_it": 5.11}, "d_band_centre_of_the_bonded_atoms_when_clean_eV": -1.46, "moment_of_the_cell_μB": {"clean": 41.45, "with_it": 40.68}, "largest_move_of_a_slab_atom_Å": 0.15, "wavenumbers_cm-1": "32 46 68 82 108 139 165 240 316 622 632 665 1156 1388 1396 2937 3014 3027", "poses_and_their_eV_above_it_on_the_structures_mesh": [["Al to 4 Ni; Cl to 1 Ni", 0.0], ["Al to 3 Ni; C to 1 Ni", 0.3]], "structure_Å": "Al1 0.00 0.00 1.99; C2 0.00 -1.01 3.66; H3 -0.89 -0.77 4.25; H4 0.01 -2.09 3.46; H5 0.89 -0.75 4.26; Cl6 -0.01 2.24 2.48; Ni(s) 0.00 -2.01 0.02; Ni(s) -1.27 0.10 -0.03; Ni(s) 1.27 0.10 -0.03; Ni(s) 0.00 2.25 0.15"}, "doubts": ["Some of these results are doubtful; see the notes after them."], "notes_on_the_results": {"doubts": ["In DFT 1 of its 5 starts didn't stay whole, and the lowest of those became Al(CH3)* + Cl*, so this minimum may be a high and short-lived one, whose energy is no guide to how strongly the face binds it."]}, "run_times": ["a search for a fragment's poses with the learned potential PET-MAD (70 atoms): 468 s on 16 vCPUs (Intel Xeon).", "relaxations with a learned potential, and not DFT (70 atoms): 15 s on one shared H100.", "rev-vdW-DF2 relaxation of a slab, 6 runs (64 to 70 atoms): 78 to 1,606 s each on 16 vCPUs (AMD EPYC, Intel Xeon).", "rev-vdW-DF2 single point on a slab, with a search for lower electronic states, 3 runs (64 to 70 atoms): 145 to 335 s each on 16 vCPUs (AMD EPYC, Intel Xeon).", "r²SCAN+rVV10 single point on a slab, with a search for lower electronic states, 2 runs (64 to 70 atoms): 550 to 567 s each on 16 vCPUs (AMD EPYC, Intel Xeon).", "optB88-vdW single point on a slab, with a search for lower electronic states, 2 runs (64 to 70 atoms): 158 to 513 s each on 16 vCPUs (AMD EPYC, Intel Xeon).", "RPBE single point on a slab, with a search for lower electronic states, 2 runs (64 to 70 atoms): 148 to 316 s each on 16 vCPUs (AMD EPYC, Intel Xeon).", "rev-vdW-DF2 force constants of an adsorbate by finite differences in the DFT code (70 atoms): 1,257 s on 16 vCPUs (Intel Xeon)."]}